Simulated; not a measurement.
{"title": "Selective deposition: Ru(tmm)(CO)₃ [tricarbonyl(trimethylenemethane)ruthenium] on a layer of the inhibitor SiMe₂(C₂H₄CF₃)(NMe₂) [(dimethylamino)dimethyl(3,3,3-trifluoropropyl)silane] on methylated amorphous SiO₂ (a model of SiOCH), with 2.8 Si–CH₃ and 1.4 OH per nm²", "layer": {"each_molecule_binds_by": "SiMe₂(C₂H₄CF₃)(NMe₂) + H* → SiC₅H₁₀F₃* + C₂H₇N", "molecules_in_the_full_cell": 1, "molecules_per_nm2": 0.7, "note": "The layer is taken as given here, whether or not it would form and last at a process's temperature."}, "notation": "A star marks what is bound to the surface, and an inhibitor's group is written as its formula in square brackets.", "series": [{"series": "Selective deposition: Ru(tmm)(CO)₃ [tricarbonyl(trimethylenemethane)ruthenium] on a layer of SiMe₂(C₂H₄CF₃)(NMe₂) [(dimethylamino)dimethyl(3,3,3-trifluoropropyl)silane] on each surface", "what_changes": "the surface"}, {"series": "Selective deposition: each precursor on a layer of SiMe₂(C₂H₄CF₃)(NMe₂) [(dimethylamino)dimethyl(3,3,3-trifluoropropyl)silane] on methylated amorphous SiO₂ (a model of SiOCH), with 2.8 Si–CH₃ and 1.4 OH per nm²", "what_changes": "the precursor"}, {"series": "Selective deposition: Ru(tmm)(CO)₃ [tricarbonyl(trimethylenemethane)ruthenium] on a layer of each inhibitor on methylated amorphous SiO₂ (a model of SiOCH), with 2.8 Si–CH₃ and 1.4 OH per nm²", "what_changes": "the inhibitor"}], "method": {"slab": "The slab was cut from a glass that the learned potential PET-MAD-S 1.6 quenched from the melt, and that r²SCAN+rVV10 relaxed to zero stress. Its lower part is held, and the cut bonds there are capped with H or OH. That potential chose which silanols to condense, and CH₃ then took the place of four of the six OH that were left. One OH lies in the open, and the other is sheltered, on a Si that also bears a CH₃. r²SCAN+rVV10 relaxed that, and found none of a learned potential's annealed forms lower. Learned potentials proposed the layer's packing. For this record DFT relaxed all but the 34 held atoms of the slab's 127 (Si₃₀C₉H₂₉O₅₆F₃), in a periodic cell of 12.05 by 12.04 Å at 91° (1.45 nm²) that is 27.5 Å high.", "dft": "Plane-wave PAW DFT, with a cutoff of 570 eV (around which the plane waves fade out), the Γ point alone, Gaussian smearing of 0.01 eV and a dipole correction. Each gas is one molecule in a box, at the same cutoff. Structures were converged on r²SCAN+rVV10's own forces, to 0.05 eV/Å, or at worst 0.1, unless a doubt says otherwise, by our optimiser, in which a learned potential only chooses the next point. Each energy is then a single point with a search for lower electronic states, magnetic ones included. The values in HSE06-D3(BJ), optB88-vdW, rev-vdW-DF2 and ωB97M-V are such single points on r²SCAN+rVV10's structures, and not those methods' own minima or saddles.", "search": "The structures were proposed by the potential PET-MAD (PET-MAD-S 1.6, learned from r²SCAN without spin), with D3(BJ) added. For binding, the whole precursor was dropped on the layer from up to 32 starts, and the lowest were briefly annealed with the layer. A reaction's own start counts as bound too, unless the potential's way in to it has a hump that would hinder it. A lower start behind such a hump is noted, or listed as a reaction if it binds by over 1.8 eV. Each search's energies count from the lowest, in DFT, of a few forms of the layer alone, among them any lower one that it had itself made. These reactions were searched, unless a note says otherwise: the sort that is fastest on the clean face and up to two others, at the roomiest places that the layer leaves, and the likeliest of a few sorts of attack on the inhibitor. For each, the precursor was lowered into the layer from up to 32 starts, held with its bonds half made, and annealed. The lowest structures were climbed to saddles, or scanned along those bonds. Where the top was low, the precursor was also drawn back out by stages, to look for a higher point on its way in. DFT then converged the best path's top and its products, but didn't follow the path between them. A saddle has a negative curvature in DFT along the reacting bonds, and may have soft unstable motions besides. Where none was reached, the top is a structure that springs held, without the springs' energy, which can lie above or below the true saddle. Where the way in has a top too, the values are for the one whose free energy at 500 K is estimated to be higher, and each rate takes whichever is higher by its own method and temperature. A second learned potential also annealed some of the best structures, and its structure is used where DFT found that clearly lower. A lower pose or path, or another reaction altogether, may exist.", "states": "All of these are r²SCAN+rVV10's, unless a key names another method. An atom's number is its place in the cell, and a bonded neighbour is any atom within about 1.3 times the sum of the covalent radii, which at a saddle can be a mere contact. Energies count from the surface before the step, with any arriving gas far away. A slab's gap and edges are those of the whole thin slab at its k-points, surface states and underside included, so they aren't the material's own. The dipole is the whole cell's, and is positive where its positive end is on top. The room above a site is the mean distance to the inhibitors' nearest heavy atom from points 1.5, 3 and 4.5 Å above it, each counted up to 6 Å. Positions are those of the precursor and the atoms that hold it, with the vacuum along +z.", "rates": "Rates are by transition-state theory, from each named method's energies on r²SCAN+rVV10's structures, with a value for each temperature. The spread is the range of the methods' logarithms. rev-vdW-DF2 and optB88-vdW are close kin, so their agreement shows little. Gases are ideal, with their translation, rigid rotation, symmetry number and spin. Estimated vibrations come from a rule of ours, which turns a gas's rigid motions into soft vibrations and is fitted to calculated ones, so their prefactors are only typical ones. On 919 calculated states, most of them outside that fit, it misses the free energy's thermal part by 12% on average (about 13-fold in a rate at 280 °C), and by far more with bulky ligands, so it's shifted to match a like calculated state where there is one. For a bulky precursor that is bonded or reacting on an insulator's layer, that shift instead comes from fits of ours to how tightly its structure is held, made on about 4,000 calculated states. With each face left out in turn, they miss those states' thermal part by 5% on average (about threefold in a rate at 250 °C). They're less sure in the most crowded states, and at a top that is no saddle. Every site is taken to cover 0.2 nm², to match the calculated one, to ignore its neighbours and to trap each molecule that strikes it while it's empty. Desorption follows from that by detailed balance. “At once” marks a constant over kT/h, about 10¹³ s⁻¹, where this theory fails and no spread is given. A reaction's rate is how fast an unreacted site is converted for good, if that were its only reaction. A product can fall back until its by-product leaves, or until a further step uses it up, which is assumed to take a second. Only the time that a site spends unreacted is counted, so a rate can exceed that step's. The rate includes the wait for a molecule, so it can't exceed the collisions, and methods that all reach that limit may still differ on the barrier. Tunnelling, other conformers and a weakly bound molecule's free gliding are left out, so the spread isn't the whole error. These are single steps on an ideal face, and not rates of growth."}, "known_errors": ["This method's transition states missed our check against measurements: r²SCAN+rVV10 put 18 of 19, mostly of small molecules on silicon and metals, lower against the gas than experiments do, and was off by 0.38 eV on average (76% of their mean size, or 3.7 decades in a rate at 250 °C), and rev-vdW-DF2 by 0.30 eV (59%). A second check judged r²SCAN+rVV10's mean errors by pass marks that we fixed beforehand. Its measurements are mostly of small molecules, and its desorptions mostly of weakly bound ones, near 200 K. The 55 free-energy barriers to desorption from metals were 22% off, mostly too high, which passes, but is no better than guessing one value for all (rev-vdW-DF2 was 30% off, mostly too low, and misses). Without Au and Ag r²SCAN+rVV10's error is 32%, which would miss. The 31 on bare oxides and graphite were 18% off, which passes (rev-vdW-DF2 was 29% off, and misses). The 20 prefactors of desorption were 1.5 decades off, mostly too high, which only just passes, but is no better than guessing one value for all. The 16 free-energy barriers to a first reaction on metals were 26% off, mostly too low, which misses (rev-vdW-DF2 was 26% off, mostly too low, and misses). The 14 free-energy barriers to a layer's decomposition on metals were 51% off, mostly too high, which misses, and is no better than guessing one value for all (rev-vdW-DF2 was 50% off, and misses). The worst was four times too high, in a perfect layer that left its fragments no free site, and 3 more layers gave no value. The 10 chances that a precursor reacts at a collision were 4.2 decades off, too high in 8, which misses, and is no better than guessing one value for all (rev-vdW-DF2 was 4.0 decades off, too high in 8, and misses). About half of those references are our estimates from the dose that saturates a face, whereas the calculation is for its best site. The 12 chances that H₂ or CH₄ reacts at a collision with a metal were 1.6 decades off, too high in 12, which passes (rev-vdW-DF2 was 1.0 decades off, too high in 10, and passes). The 43 full layers' densities were 27% off, which misses. On metals the outcome was right for 42 of 43 molecules that react on heating, and 18 of 27 that leave whole, which misses. Another 5 of its slowest cases hadn't ended. No rate was checked for a precursor of Mo, Ru or Hf, on a native oxide, or for any precursor on a layer.", "The layer is one packing in a small periodic cell, on an ideal slab, and a missing molecule repeats in every cell. A real layer has a range of gaps, and boundaries and dirt, and can spread aside to make room. A co-reactant can also change it, as by hydrolysing a silane's remaining ligands. So these numbers don't say whether a real film grows. No barrier in a layer has been checked against a measurement.", "Forty cases on layers were searched again, from another seed and with twice the effort. In r²SCAN+rVV10, 76 bound states moved by 0.06 eV on average (5% of the binding), and three were lower by 0.2 to 0.9 eV. 126 reactions' tops moved by 0.15 eV (13% of their mean distance from the gas's level): 12 were lower by 0.2 to 1.3 eV, and 14 higher by 0.2 to 1.0. So the fastest rate at 250 °C moved over a hundredfold on 17 of 75 faces. Both searches share their potentials and their rules for sites, and can miss the same path.", "Outside the rates, energies are electronic ones, extrapolated to no smearing, with no zero-point, thermal or entropy terms and no spin–orbit coupling. They hold for this slab and coverage, and the slab's size wasn't varied for this case.", "These are calculated steps on ideal slabs, and no forecast of whether or where a film grows, even where the methods agree. A rule that we built on such steps called 22 of 50 published cases of selective deposition rightly (44%), where always saying “no selectivity” gets 25.", "The SiOCH slab may not be in its lowest form. "], "doubts": ["This is one patch of 1.5 nm² of one glass, whose sites differ from each other and from other patches'. It has strained small rings, and hollows about 5 Å deep. Its methyls are all on top, where a real low-k film also has them inside, and often pores."], "on_the_full_layer": {"the_layer_alone": {"room_above_the_roomiest_site_Å": 5.3, "gap_eV": {"r²SCAN+rVV10": 5.93, "HSE06-D3(BJ)": 6.81}, "band_edges_from_the_vacuum_eV": {"r²SCAN+rVV10": {"highest_filled": -7.08, "lowest_empty": -1.15}, "HSE06-D3(BJ)": {"highest_filled": -7.74, "lowest_empty": -0.93}}, "dipole_e_Å": 0.07}, "binding": {"value": {"quantity": "adsorption energy of the whole precursor, which is negative where it binds", "eV": {"r²SCAN+rVV10": -0.6, "HSE06-D3(BJ)": -0.63, "optB88-vdW": -0.78, "rev-vdW-DF2": -0.53, "ωB97M-V": -0.63}, "agreement": "The slab's 5 methods with dispersion agree on the sign, and span 0.25 eV, or 42% of r²SCAN+rVV10's value."}, "held_by": "no bond or hydrogen bond, going by distances", "shortest_distances_Å": {"its H to an inhibitor's F": 2.5}, "height_of_its_Ru_above_the_undisturbed_layer's_highest_heavy_atom_Å": 0.2, "bader_charge_of_the_bound_molecule_e": 0.0}, "reactions": [{"sort": "addition of the face's O–H to its tmm ligand and its Ru", "equation": "O–H* + Ru(tmm)(CO)₃ → O–Ru(CO)₃(tmm·H)*"}, {"sort": "loss of its CO to the gas", "equation": "Ru(tmm)(CO)₃ → Ru(tmm)(CO)₂* + CO", "outcome": "DFT converged a saddle, which in the learned potential leads from the whole precursor to the products. On the way in between the inhibitors, the potential found no hump that lay above both its own top of the reaction and a level 1.1 eV under the gas.", "values": [{"quantity": "energy of the saddle, from the layer and the gas apart", "eV": {"r²SCAN+rVV10": 1.34, "HSE06-D3(BJ)": 1.32, "optB88-vdW": 1.07, "rev-vdW-DF2": 1.45, "ωB97M-V": 1.05}, "agreement": "The slab's 5 methods with dispersion agree on the sign, and span 0.40 eV, or 30% of r²SCAN+rVV10's value."}, {"quantity": "barrier, from the bound precursor to the saddle", "eV": {"r²SCAN+rVV10": 1.94, "HSE06-D3(BJ)": 1.95, "optB88-vdW": 1.85, "rev-vdW-DF2": 1.98, "ωB97M-V": 1.68}, "agreement": "The slab's 5 methods with dispersion span 0.30 eV, or 15% of r²SCAN+rVV10's value."}, {"quantity": "that top less the same reaction's on the clean face, each from its own reactants apart, in its own cell and at its own best site, which needn't be the same one", "eV": {"r²SCAN+rVV10": 0.14, "HSE06-D3(BJ)": 0.17, "optB88-vdW": 0.12, "rev-vdW-DF2": 0.24, "ωB97M-V": -0.07}, "agreement": "The slab's 5 methods with dispersion disagree on the sign, and span 0.31 eV, or 221% of r²SCAN+rVV10's value."}, {"quantity": "reaction energy with all the products on the surface, from the layer and the gas apart", "eV": {"r²SCAN+rVV10": 1.3, "HSE06-D3(BJ)": 1.31, "optB88-vdW": 1.06, "rev-vdW-DF2": 1.45, "ωB97M-V": 0.95}, "agreement": "The slab's 5 methods with dispersion agree on the sign, and span 0.50 eV, or 38% of r²SCAN+rVV10's value."}, {"quantity": "reaction energy with its last product in the gas, from the layer and the gas apart", "eV": {"r²SCAN+rVV10": 1.49, "HSE06-D3(BJ)": 1.45, "optB88-vdW": 1.28, "rev-vdW-DF2": 1.55, "ωB97M-V": 1.14}, "agreement": "The slab's 5 methods with dispersion agree on the sign, and span 0.41 eV, or 28% of r²SCAN+rVV10's value."}], "states": [{"state": "the reaction's top", "energy_eV": 1.34, "lengths_Å": {"Ru128–O76": 2.94, "Ru128–C139": 3.1}, "height_of_its_Ru_above_the_undisturbed_layer's_highest_heavy_atom_Å": -0.7, "bonded_neighbours_Å": {"O76": "Si67 1.61, Si69 1.64", "Ru128": "C143 1.88, C141 1.88, C130 2.07, C132 2.12, C131 2.24, C129 2.28", "C139": "O140 1.13"}, "bader_charges_e": {"O76": -1.67, "Ru128": 0.85, "C139": 1.17}, "gap_eV": {"r²SCAN+rVV10": 3.03, "HSE06-D3(BJ)": 3.94}, "dipole_e_Å": -0.07}, {"state": "the products on the surface", "energy_eV": 1.3, "lengths_Å": {"Ru128–O76": 2.64, "Ru128–C139": 3.6}, "height_of_its_Ru_above_the_undisturbed_layer's_highest_heavy_atom_Å": -0.9, "bonded_neighbours_Å": {"O76": "Si67 1.62, Si69 1.65", "Ru128": "C143 1.87, C141 1.88, C130 2.07, C132 2.13, C131 2.23, C129 2.27", "C139": "O140 1.13"}, "bader_charges_e": {"O76": -1.66, "Ru128": 0.86, "C139": 1.2}, "gap_eV": {"r²SCAN+rVV10": 3.35, "HSE06-D3(BJ)": 4.28}, "dipole_e_Å": -0.12}, {"state": "the surface without what leaves", "energy_eV": 1.49, "lengths_Å": {"Ru128–O76": 2.58}, "height_of_its_Ru_above_the_undisturbed_layer's_highest_heavy_atom_Å": -1.0, "bonded_neighbours_Å": {"O76": "Si67 1.63, Si69 1.66", "Ru128": "C143 1.87, C141 1.88, C130 2.06, C132 2.13, C131 2.23, C129 2.28"}, "bader_charges_e": {"O76": -1.66, "Ru128": 0.86}, "gap_eV": {"r²SCAN+rVV10": 3.47, "HSE06-D3(BJ)": 4.39}, "dipole_e_Å": -0.17}]}], "not_searched": ["No attack on the inhibitor was searched, since none of the usual sorts suits it and this precursor."], "rates": {"celsius": [150, 250, 350], "gas_pressure_Pa": 10, "log10_collisions_with_a_site_per_second": [4.2, 4.2, 4.1], "the_whole_molecule": {"vibrations": "estimated", "entropy_of_adsorption_J_per_mol_K_at_250_C_and_1_bar": -184, "desorption": {"log10_prefactor_per_second_at_250_C": 17.6, "arrhenius_activation_energy_eV_at_250_C": {"r²SCAN+rVV10": 0.49, "optB88-vdW": 0.67, "HSE06-D3(BJ)": 0.52, "ωB97M-V": 0.52}, "log10_rate_constant_per_second": {"r²SCAN+rVV10": [11.7, 12.9, "at once"], "rev-vdW-DF2": [12.6, "at once", "at once"], "optB88-vdW": [9.6, 11.1, 12.1], "HSE06-D3(BJ)": [11.4, 12.6, "at once"], "ωB97M-V": [11.3, 12.5, "at once"], "spread": [3.0, null, null]}}, "log10_share_of_sites_taken_if_it_did_not_react": {"r²SCAN+rVV10": [-7.5, -8.7, -9.5], "rev-vdW-DF2": [-8.3, -9.4, -10.0], "optB88-vdW": [-5.4, -7.0, -8.0], "HSE06-D3(BJ)": [-7.1, -8.4, -9.2], "ωB97M-V": [-7.1, -8.4, -9.2], "spread": [2.9, 2.4, 2.0]}}, "reactions": [{"equation": "O–H* + Ru(tmm)(CO)₃ → O–Ru(CO)₃(tmm·H)*"}, {"equation": "Ru(tmm)(CO)₃ → Ru(tmm)(CO)₂* + CO", "vibrations": "estimated", "over_its_transition_state_from_the_bound_molecule": {"log10_prefactor_per_second_at_250_C": 13.2, "arrhenius_activation_energy_eV_at_250_C": {"r²SCAN+rVV10": 1.91, "rev-vdW-DF2": 1.95, "optB88-vdW": 1.82, "HSE06-D3(BJ)": 1.92, "ωB97M-V": 1.66}, "log10_rate_constant_per_second": {"r²SCAN+rVV10": [-9.5, -5.2, -2.2], "rev-vdW-DF2": [-10.0, -5.6, -2.6], "optB88-vdW": [-8.5, -4.3, -1.5], "HSE06-D3(BJ)": [-9.7, -5.3, -2.4], "ωB97M-V": [-6.5, -2.8, -0.2], "spread": [3.5, 2.8, 2.4]}}, "log10_reverse_rate_constant_per_second": {"r²SCAN+rVV10": [10.4, 10.5, 10.7], "rev-vdW-DF2": [10.9, 11.0, 11.0], "optB88-vdW": [10.8, 10.9, 11.0], "HSE06-D3(BJ)": [10.6, 10.8, 10.9], "ωB97M-V": [9.7, 10.0, 10.2], "spread": [1.2, 1.0, 0.8]}, "desorption_of_its_by_product": {"log10_prefactor_per_second_at_250_C": 13.8, "arrhenius_activation_energy_eV_at_250_C": {"r²SCAN+rVV10": 0.15, "optB88-vdW": 0.18, "HSE06-D3(BJ)": 0.11, "ωB97M-V": 0.15}, "log10_rate_constant_per_second": {"r²SCAN+rVV10": [12.0, 12.3, 12.5], "rev-vdW-DF2": ["at once", "at once", "at once"], "optB88-vdW": [11.7, 12.1, 12.4], "HSE06-D3(BJ)": [12.5, 12.7, 12.9], "ωB97M-V": [12.0, 12.3, 12.6]}}, "log10_chance_that_a_colliding_molecule_reacts_before_it_leaves": {"r²SCAN+rVV10": [-21.3, -18.1, -15.9], "rev-vdW-DF2": [-22.6, -19.1, -16.7], "optB88-vdW": [-18.1, -15.5, -13.7], "HSE06-D3(BJ)": [-21.1, -17.9, -15.7], "ωB97M-V": [-17.8, -15.3, -13.5], "spread": [4.8, 3.8, 3.2]}, "log10_rate_per_site_per_second_if_it_were_the_only_reaction": {"r²SCAN+rVV10": [-17.1, -13.9, -11.7], "rev-vdW-DF2": [-18.3, -14.9, -12.6], "optB88-vdW": [-13.9, -11.3, -9.5], "HSE06-D3(BJ)": [-16.9, -13.7, -11.6], "ωB97M-V": [-13.6, -11.1, -9.4], "spread": [4.7, 3.8, 3.2]}}]}}, "run_times": ["annealing of the layer with the learned potential PET-MAD and D3(BJ) (127 atoms): 353 s on 16 vCPUs (AMD EPYC).", "search for the precursor's poses on the layer with the learned potential PET-MAD and D3(BJ) (144 atoms): 805 s on 16 vCPUs (Intel Xeon).", "search for the precursor's reaction in the layer with the learned potential PET-MAD and D3(BJ), 2 runs (144 atoms): 2,518 to 2,757 s each on 16 vCPUs (AMD EPYC).", "r²SCAN+rVV10 relaxation of a molecule in the DFT code, with the learned potential PET-MAD choosing the steps, 2 runs (2 to 17 atoms): 12 to 77 s each on 8 vCPUs (AMD EPYC).", "r²SCAN+rVV10 single point of a molecule in the DFT code, with a search for lower electronic states, 2 runs (2 to 17 atoms): 19 to 88 s each on 8 vCPUs (AMD EPYC).", "r²SCAN+rVV10 relaxation, with the learned potential PET-MAD choosing the steps, 11 runs (127 to 144 atoms): 43 to 206 s each on 16 vCPUs (AMD EPYC, Intel Xeon).", "anneals by molecular dynamics, and relaxations with a learned potential, and not DFT, 4 runs (144 atoms): 104 to 157 s each on one shared H100.", "r²SCAN+rVV10 single point, with a search for lower electronic states, 8 runs (127 to 144 atoms): 113 to 470 s each on 16 vCPUs (AMD EPYC, Intel Xeon).", "r²SCAN+rVV10 search for a saddle in the DFT code, with the learned potential PET-MAD choosing the steps, 3 runs (144 atoms): 168 to 267 s each on 16 vCPUs (AMD EPYC, Intel Xeon).", "rev-vdW-DF2 single point, with a search for lower electronic states (127 atoms): 52 s on 16 vCPUs (AMD EPYC).", "optB88-vdW single point, with a search for lower electronic states (127 atoms): 81 s on 16 vCPUs (AMD EPYC).", "HSE06-D3(BJ) single point, with a search for lower electronic states (127 atoms): 469 s on 16 vCPUs (Intel Xeon).", "ωB97M-V single point, with a search for lower electronic states (127 atoms): 2,278 s on 16 vCPUs (Intel Xeon).", "rev-vdW-DF2 single point of a molecule in the DFT code, with a search for lower electronic states, 2 runs (2 to 17 atoms): 11 to 53 s each on 8 vCPUs (AMD EPYC, Intel Xeon).", "optB88-vdW single point of a molecule in the DFT code, with a search for lower electronic states, 2 runs (2 to 17 atoms): 10 to 62 s each on 8 vCPUs (AMD EPYC, Intel Xeon).", "HSE06-D3(BJ) single point of a molecule in the DFT code, with a search for lower electronic states (17 atoms): 12 s on one H100.", "ωB97M-V single point of a molecule in the DFT code, with a search for lower electronic states (17 atoms): 21 s on one H100.", "HSE06-D3(BJ) single point of a molecule in the DFT code, with a search for lower electronic states (2 atoms): 19 s on 8 vCPUs (Intel Xeon).", "ωB97M-V single point of a molecule in the DFT code, with a search for lower electronic states (2 atoms): 28 s on 8 vCPUs (AMD EPYC).", "rev-vdW-DF2 single points on 6 structures in the DFT code, with a search for lower electronic states (144 atoms): 260 s on 16 vCPUs (AMD EPYC).", "optB88-vdW single points on 6 structures in the DFT code, with a search for lower electronic states (144 atoms): 490 s on 16 vCPUs (AMD EPYC).", "HSE06-D3(BJ) single points on 6 structures in the DFT code, with a search for lower electronic states (144 atoms): 1,685 s on 16 vCPUs (AMD EPYC).", "ωB97M-V single points on 6 structures in the DFT code, with a search for lower electronic states (144 atoms): 4,769 s on 16 vCPUs (AMD EPYC)."]}